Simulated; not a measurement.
{"formula": "Rb2Sr2WO6", "space_group": "C2/m", "property": "refractive index and optical absorption", "method": {"name": "r²SCAN by independent particles, moved to HSE06's gap, without excitons, local fields, phonons or spin–orbit coupling", "program": "dft", "known_error": "In our tests on 54 crystals with direct gaps over 1.2 eV, it missed the refractive index measured below the gap by 3% on average, while Abbe numbers were about a quarter too high, and absorption near the edge was often only half the measured."}, "notes": ["If p, d or f levels of W form a band edge, spin–orbit coupling mixes them, which can brighten a weak or forbidden transition, though not one that parity forbids.", "The onsets share the error of HSE06's gap. In our tests on 35 oxides of early transition metals to which it gave over 4 eV, HSE06's gap was always wider than the measured one, mostly an edge of absorption, by 1.0 eV on average.", "Coordinates of k are in the reciprocal axes of the conventional cell.", "The remaining notes are on the crystal's structure and ground state.", "In a wide-gap oxide of Ti, V, Nb, Ta, Mo or W, the gap in r²SCAN is typically 0 to 15% below the measured edge of absorption, by our tests."], "values": {"refractive_index_at_long_wavelengths": 1.82, "electronic_permittivity": 3.32, "refractive_index_at_589_nm": 1.86, "refractive_index_at_589_nm_by_polarisation": {"nearly perpendicular to the ab plane": 1.83, "at 7° from a": 1.87, "along b": 1.89}, "birefringence_at_long_wavelengths": 0.053, "birefringence_at_589_nm": 0.057, "abbe_number": 28, "onset_of_direct_absorption_at_1_per_μm_eV": 5.14, "onset_above_band_gap_eV": 0.46, "onset_of_direct_absorption_at_10_per_μm_eV": 5.29, "direct_absorption_at_589_nm_per_μm": 0, "efficiency_of_an_ideal_solar_cell_0.5_μm_thick_by_direct_absorption_percent": 0.0}, "structure": {"cell": {"a": 6.132, "b": 10.284, "c": 6.764, "beta": 106.18}, "sites": [["Rb", "4g", 0, 0.1674, 0], ["Sr", "4h", 0, 0.3372, 0.5], ["W", "2c", 0, 0, 0.5], ["O", "4i", 0.2062, 0, 0.3274], ["O", "8j", 0.1846, 0.1362, 0.6658]], "relaxed_in": "r²SCAN", "starting_structure": "a calculated one from the Alexandria database"}, "ground_state": {"method": "r²SCAN", "program": "dft", "energy_above_hull_meV_per_atom": 63, "magnetic_order": "none"}, "notes_on_the_results": {"notes": ["Every transition is moved up by 1.04 eV, which makes the least direct gap 4.73 eV, as in HSE06. The band gap in HSE06 is 4.67 eV, and without phonons nothing is absorbed between the two.", "The transition across r²SCAN's least direct gap, at the zone-boundary point k = (0, 1, 0), is forbidden or nearly so: its Kane energy 2|p|²/m is under 0.01 eV. The first transition at that point whose mean Kane energy is 1 eV or more lies 0.58 eV higher.", "Direct absorption that is under 1 per μm, but can still matter in a thick piece, begins at the least direct gap of 4.73 eV.", "The polarisations' onsets lie close together: their spread, from where one reaches 1 per μm to where all do, is 0.04 eV.", "Up to 12 eV, the mean ε₂, smoothed by 0.1 eV, has peaks of 7.1 at 5.9 eV, 2.5 at 7.2 eV and 3.1 at 10.9 eV."]}, "run_times": {"this_property": ["HSE06 single point with band energies (11 atoms, 24 k-points, bands at 2 k-points): 10 s on 16 vCPUs (Intel Xeon).", "r²SCAN single point with independent-particle optics (11 atoms, 100 k-points, 100 bands, k·p interpolation between the k-points): 80 s on 4 vCPUs (Intel Xeon).", "r²SCAN single point with independent-particle optics (11 atoms, 100 k-points, 1 k-point for the optics, 38 empty bands): 26 s on 4 vCPUs (Intel Xeon).", "Together these used 9.7 vCPU-minutes."]}}